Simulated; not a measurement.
{"formula": "InCrF3", "space_group": "P-1", "property": "band gap", "method": {"name": "HSE06, without phonons or spin–orbit coupling", "program": "dft", "known_error": "In our tests on 44 magnetic insulators of 3d metals, HSE06 missed the measured gap, mostly an edge of absorption, by 0.7 eV on average, and was usually too wide."}, "notes": ["Those differ slightly, which adds to the error of any difference between the runs, and can by itself fail a check.", "HSE06's band edges were sought on its k-mesh, at points where the ground state's bands lie at or near their edges, and where its own levels pointed to a narrower gap. So a place that symmetry doesn't fix is usually taken from those bands, and is only rough.", "HSE06 with spin–orbit coupling isn't set up here for magnets.", "Spin–orbit coupling, which is left out, may change this gap.", "Coordinates of k are in the reciprocal axes of the conventional cell.", "The remaining notes are on the crystal's structure and ground state.", "r²SCAN+U+rVV10 can choose the wrong magnetic order, or give one to a crystal that really has none."], "caution": "The crystal's structure or ground state is in some doubt; see the notes after the results.", "structure": {"cell": {"a": 4.99, "b": 5.039, "c": 6.471, "alpha": 74.56, "beta": 85.32, "gamma": 80.86}, "sites": [["In", "2i", 0.1441, 0.2392, 0.3847], ["Cr", "2i", 0.4194, 0.7139, 0.1267], ["F", "2i", 0.2324, 0.0919, 0.0508], ["F", "2i", 0.3451, 0.6442, 0.8508], ["F", "2i", 0.497, 0.8015, 0.3855]], "relaxed_in": "r²SCAN+U+rVV10 (U = 1 eV on Cr)", "starting_structure": "a calculated one from the Alexandria database"}, "values": {"band_gap_eV": 1.71, "gap_type": "indirect", "valence_top_at": "Γ", "conduction_bottom_at": "near k = (0.12, 0.29, 0.46)", "least_direct_gap_eV": 2.11, "least_direct_gap_at": "near k = (0.36, −0.08, 0.19)", "band_gap_with_spin_orbit_eV": null, "sizes_of_the_largest_moments_within_atomic_spheres_μB": {"Cr": 2.89}}, "ground_state": {"method": "r²SCAN+U+rVV10", "program": "dft", "energy_above_hull_meV_per_atom": 154, "band_gap_eV": 1.32, "magnetic_order": "antiferromagnetic"}, "notes_on_the_results": {"notes": ["The remaining notes are on the crystal's structure and ground state.", "The crystal's relaxation began in space group C2/m with 10 atoms in the primitive cell, and didn't keep that symmetry.", "The pattern of the opposed spins is in doubt, since the order that was lowest in rougher runs seems to lack a change of structure by which the ground state gained.", "Against the structure on which the magnetic orders were first compared, the lowest one's relaxation strains the crystal by up to 21.1% and shifts atoms by up to 0.75 Å."]}, "run_times": {"this_property": ["HSE06 single point with band energies (10 atoms, 48 k-points, bands at 8 k-points, spin-polarised): 44 s on 16 vCPUs (AMD EPYC).", "PBEsol+U single point, 2 runs (10 atoms, 18 k-points, spin-polarised): 7 to 8 s each on 4 vCPUs (AMD EPYC).", "PBEsol+U search for the lowest filling of the orbitals (10 atoms, 18 k-points, spin-polarised, light settings): 7 s on 4 vCPUs (AMD EPYC).", "HSE06 single point with band energies (10 atoms, 48 k-points, bands at 8 k-points, spin-polarised): 5.0 min on 16 vCPUs (AMD EPYC).", "Together these used 93 vCPU-minutes."]}}